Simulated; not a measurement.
{"formula": "La8CoRh2Pt", "space_group": "P2/m", "property": "magnetic ground state among collinear orders", "method": {"name": "r²SCAN", "program": "dft", "known_error": "On metals of V to Ni other than oxides and halides in our tests, it told rightly whether a magnet has a net moment or is an antiferromagnet in 82 of 96, made strong magnets' net moments 14% too large on average, and gave moments to 13 of 22 that have no magnetic order. Its competing phases and elements may have used any of our builds. Put on one zero, their energies agreed within 0.13 meV per atom in nine of ten, but about one magnetic run in fifty ended in another state."}, "notes": ["The moments are spins alone, and a site's is that within a sphere whose radius is about 0.4 of its atom's shortest bond.", "The values with spin–orbit coupling rest on a further run, with no atom moved and the spins started along c. All the others leave it out.", "Moments that are too large can reverse the polarisation's sign, as they do in iron.", "r²SCAN puts the magnetic metals Cr, Fe and Co too low in energy beside many of their compounds, so one that has been made can seem unstable, most of all where that element is among its competing phases.", "In our tests r²SCAN made most magnetic metals' net moments too large, a few by over half. A weak moment can be several times too large, and even a large one may not be real."], "caution": "Some of these results are doubtful; see the notes after them.", "structure": {"cell": {"a": 6.869, "b": 8.565, "c": 6.57, "beta": 91.03}, "sites": [["La", "2m", 0.2656, 0, 0.6406], ["La", "2n", 0.2675, 0.5, 0.6289], ["La", "4o", 0.2333, 0.2335, 0.1296], ["Co", "1a", 0, 0, 0], ["Rh", "2l", 0.5, 0.2505, 0.5], ["Pt", "1b", 0, 0.5, 0]], "relaxed_in": "r²SCAN", "starting_structure": "a calculated one from the Alexandria database"}, "values": {"magnetic_order": "ferromagnetic", "kind_of_order_is_decided_in_this_method": true, "net_moment_μB_per_formula_unit": 0.11, "magnetisation_T": 0.003, "site_moments_μB": {"Co": 0.16}, "spin_polarisation_at_fermi_level_percent": -7, "with_spin_orbit": {"sizes_of_spin_moments_μB": {"Co": 0.17}}, "without_it_on_the_same_k_points": {"sizes_of_spin_moments_μB": {"Co": 0.18}}, "list_of_orders": [{"order": "parallel spins", "energy_meV_per_magnetic_atom": 0}, {"order": "no moments", "energy_meV_per_magnetic_atom": 8.9}]}, "ground_state": {"method": "r²SCAN", "program": "dft", "energy_above_hull_meV_per_atom": 69}, "notes_on_the_results": {"notes": ["By their coarse meshes of k-points, the list's energies can be several meV off.", "The polarisation is averaged over about 0.1 eV, and is negative since it favours the minority spin.", "DFT often gives a metal weak moments that the real one lacks, so this one's may not be real.", "This is the lowest state found from nine collinear starts. The list's distances and energies, per Co, are from rougher runs with fewer k-points, on the structure relaxed from parallel spins. With the full k-points, and relaxed only where that promised a gain, the best other state lies 9.8 meV per Co higher."]}}